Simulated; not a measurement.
{"formula": "SrRu2As2", "space_group": "I4/mmm", "property": "phonon-limited electrical resistivity", "method": {"name": "Harmonic phonons and their coupling to the electrons by linear response in r²SCAN, without spin–orbit coupling, and then the Boltzmann equation, whose result our own script scales to the converged plasma energy", "program": "dft", "known_error": "In our tests it gave 0.35 to 1.6 times the measured resistivities of 37 compounds, and typically 0.85 times."}, "notes": ["The mesh of phonons stands for a supercell 12 Å wide. The electrons' smearing of 0.4 eV, with which the phonons were calculated, can hide a weak charge-density wave. For the sums over the Fermi surface, the phonons and their coupling were interpolated onto a much denser mesh.", "The resistivity that is given without an axis is the inverse of the conductivity's mean over directions, the mean free path is a mean too, and the plasma energy a root mean square.", "In our tests on 20 superconductors, λ in r²SCAN was typically 1.5 times the value inferred from experiment."], "caution": "Some of these results are doubtful; see the notes after them.", "structure": {"cell": {"a": 4.165, "c": 11.463}, "sites": [["Sr", "2a", 0, 0, 0], ["Ru", "4d", 0, 0.5, 0.25], ["As", "4e", 0, 0, 0.3565]], "relaxed_in": "r²SCAN", "starting_structure": "a calculated one from the Materials Project"}, "values": {"resistivity_300K_microohm_cm": 36, "resistivity_by_axis_300K_microohm_cm": {"a": 37, "c": 33}, "resistivity_rise_300K_percent_per_K": 0.35, "resistivity_77K_microohm_cm": 6.8, "resistivity_of_8nm_wire_along_best_of_three_axes_300K_microohm_cm": 56, "current_weighted_mean_free_path_300K_nm": 6.9, "drude_lifetime_300K_fs": 12, "electronic_thermal_conductivity_by_wiedemann_franz_300K_W_per_m_K": 20, "plasma_energy_eV": 3.4, "plasma_energy_by_axis_eV": {"a": 3.5, "c": 3.3}, "root_mean_square_fermi_speed_1e6_m_per_s": 0.53, "states_of_both_spins_at_fermi_level_per_eV_per_atom": 0.32, "electron_phonon_coupling_lambda": 0.34, "transport_electron_phonon_coupling": 0.39, "phonon_energy_below_which_half_of_the_transport_coupling_lies_meV": 9.3, "phonon_energy_below_which_half_of_the_resistivity_at_77K_lies_meV": 8.9}, "ground_state": {"method": "r²SCAN", "program": "dft", "energy_above_hull_meV_per_atom": 0, "magnetic_order": "none"}, "notes_on_the_results": {"notes": ["In μΩ cm, the resistivity is 1207 times the transport coupling, λ_tr, over the square of the plasma energy in eV, times 0.97 for how fully 300 K excites the phonons, and times 0.93 for the rest: the current favours the states that scatter least, and the bands change within kT of the Fermi level. The rise with temperature and the value at 77 K are by Ziman's formula, which at 77 K lay 10 to 80% above the full Boltzmann equation in our tests.", "The wire is a square one along c, the best of three directions at right angles, whose walls scatter every electron diffusely. Wires in other directions may differ: in our two tests on cubic metals, they gave up to 7% more in NiAl, and about twice as much in ReO₃.", "The mean free path isn't scaled to the converged plasma energy, and its convergence with the mesh for the Fermi surface wasn't checked. With an eighth of the points on the mesh for the Fermi surface, the resistivity comes out 1% lower, and changes by up to 2% along single directions, and the wire's differs by 1%. The full mesh's density of states is within 3% of the converged one. The phonons' own mesh wasn't refined. At q = (0.5, 0, 0.5) in the reciprocal axes of the cell that is given, where a distortion would double the primitive cell, the phonons are merely interpolated, so an instability there could be missed."]}, "run_times": {"this_property": ["r²SCAN single point, 2 runs (5 atoms): 6 s (100 k-points) and 10 s (864 k-points) on 4 vCPUs (AMD EPYC).", "r²SCAN relaxation (5 atoms, 400 k-points, 2 steps): 10 s on 4 vCPUs (AMD EPYC).", "r²SCAN DFPT electron–phonon coupling with its ground state, Boltzmann resistivity and Eliashberg equations (5 atoms, 432 k-points, 16-point q-mesh, 8,192-point fine k- and q-mesh): 28 min on 60 vCPUs (Intel Xeon).", "Together these used 28 vCPU-hours."]}}